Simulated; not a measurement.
{"formula": "Hf2FePdSb2", "space_group": "I-42d", "property": "elastic stiffness", "method": {"name": "r²SCAN, from the stresses under strains of about 1% with the atoms relaxed, at 0 K", "program": "dft", "known_error": "In our tests of r²SCAN on semiconductors and insulators without moments, the bulk modulus was typically 6% from the measured one (167 crystals), and the shear modulus 4%, mostly too high (57)."}, "notes": ["The constants are the independent ones, in Voigt's notation, with x along a and y in the plane of a and b.", "The first three moduli are a polycrystal's, as Hill's means of Reuss's and Voigt's bounds, and they give the sound speeds and the Debye temperature. The hydrostatic bulk modulus is a single crystal's, in the limit of zero pressure. The minimum conductivity is Cahill's estimate of what vibrations alone would carry in the same solid fully disordered, at high temperature, and isn't the crystal's.", "An elastically stable crystal can still have unstable vibrations.", "The values leave out spin–orbit coupling."], "caution": "The crystal's structure or ground state is in some doubt; see the notes after the results.", "values": {"bulk_modulus_GPa": 145, "shear_modulus_GPa": 71.8, "young_modulus_GPa": 185, "poisson_ratio": 0.29, "elastically_stable": true, "elastic_constants_GPa": {"C11": 237, "C12": 101, "C13": 94.6, "C33": 249, "C44": 72.8, "C66": 69.7}, "density_g_per_cm3": 10.7, "hydrostatic_bulk_modulus_GPa": 145, "bulk_modulus_bounds_GPa": [145, 145], "shear_modulus_bounds_GPa": [71.8, 71.9], "universal_anisotropy_index": 0.01, "bulk_over_shear_modulus": 2.01, "young_moduli_along_x_y_z_GPa": [180, 180, 196], "linear_compressibilities_along_x_y_z_per_TPa": [2.34, 2.34, 2.24], "longitudinal_sound_speed_km_per_s": 4.74, "transverse_sound_speed_km_per_s": 2.59, "mean_sound_speed_km_per_s": 2.89, "debye_temperature_K": 318, "minimum_lattice_thermal_conductivity_W_per_m_K": 0.76}, "structure": {"cell": {"a": 6.207, "c": 12.28}, "sites": [["Hf", "8d", 0.2379, 0.25, 0.125], ["Fe", "4a", 0, 0, 0], ["Pd", "4b", 0, 0, 0.5], ["Sb", "8d", 0.7655, 0.25, 0.125]], "relaxed_in": "r²SCAN", "starting_structure": "a calculated one from the Open Quantum Materials Database"}, "ground_state": {"method": "r²SCAN", "program": "dft", "energy_above_hull_meV_per_atom": 0, "magnetic_order": "none"}, "notes_on_the_results": {"notes": ["The remaining notes are on the crystal's structure and ground state.", "Without spin–orbit coupling, a narrow gap in r²SCAN of a compound of Sb, Te, Hg or Tl can be too wide as well as too narrow."]}, "run_times": {"this_property": ["r²SCAN relaxation in a fixed cell for the elastic constants, 2 runs (12 atoms, 75 k-points, 4 steps): 21 to 23 s each on 16 vCPUs (AMD EPYC).", "r²SCAN relaxation in a fixed cell for the elastic constants, 2 runs (12 atoms, 75 k-points, 4 steps): 54 to 56 s each on 4 vCPUs (AMD EPYC).", "Together these used 19 vCPU-minutes."]}}